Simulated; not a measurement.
{"series": "Core levels after adsorption of MeSH on bare oxides", "what_changes": "the oxide", "about": "These values are gathered from the members' own records, and the series may have further members that aren't given here. A pair of members is compared in the methods that have both. The methods disagree on it if two put it in opposite orders, each by more than any stated margin, and it's otherwise too close to tell if one is within that margin. Signs are counted likewise. A percentage is null where the mean size is within the margin. Agreement between methods doesn't show that they're right.", "quantities": [{"quantity": "S 2p3/2 binding energy from the clean face's vacuum level, in eV", "methods_and_checks": ["Plane-wave PAW DFT in VASP 6.6.1, as the difference of total energies with and without a core hole, corrected on a surface for the hole's periodic images. Each functional takes the same structure, which r²SCAN+rVV10 in our DFT code relaxed, mostly from a learned potential's proposal. Each element's binding energies are tied to one measured line, so the functionals' agreement on their size shows little, and it's their changes between members that test them. The runs have a frozen core, and on our test molecules r²SCAN's 2p shifts of Al, Si, P and S were on average 6 to 7% larger than all-electron PySCF's, by up to 0.6 eV, and some metals' were off by as large a share or more. A small shift whose initial- and final-state parts nearly cancel can be off by a larger one. A member with unlike atoms of an element gives the sort that its note names. Unless the quantity names an element, that atom can be of another element from one member to the next, as the one that binds comes first. Outside metals each face has its own zero, its vacuum level, so a change of binding energy between faces includes that of their potentials, and spectra wouldn't show it as it stands. Members can differ in their site and coverage, and their own records have the known errors."], "members": [{"member": "bare α-Al₂O₃(0001)", "note": "2p3/2 of S in MeSH, bonded to H and C, and to Al of the surface; its sort is unchecked against measurements", "r²SCAN": 170.16, "HSE06": 170.2, "PBEsol": 170.13}, {"member": "bare anatase TiO₂(101)", "note": "2p3/2 of S in MeSH, bonded to H and C, and to Ti of the surface; its sort is unchecked against measurements", "r²SCAN": 169.25, "HSE06": 169.34, "PBEsol": 169.21}, {"member": "bare monoclinic ZrO₂(-111)", "note": "2p3/2 of S in MeSH, bonded to H and C, and to Zr of the surface; its sort is unchecked against measurements", "r²SCAN": 168.55, "HSE06": 168.62, "PBEsol": 168.56}, {"member": "bare monoclinic HfO₂(-111)", "note": "2p3/2 of S in MeSH, bonded to H and C, and to Hf of the surface; its sort is unchecked against measurements", "r²SCAN": 168.66, "HSE06": 168.73, "PBEsol": 168.66}], "agreement": {"margin": 0.1, "all methods": {"on_each_member's_sign": {"agree": 4, "disagree": 0}, "on_each_pair's_order": {"agree": 5, "disagree": 0, "too_close_to_tell": 1}}, "HSE06 against r²SCAN": {"on_each_member's_sign": {"agree": 4, "disagree": 0}, "on_each_pair's_order": {"agree": 6, "disagree": 0}, "mean_difference": 0.0675, "mean_absolute_difference_as_percent_of_the_mean_size": 0.0, "mean_absolute_difference_in_changes_between_members_as_percent_of_their_mean_size": 2.8}, "PBEsol against r²SCAN": {"on_each_member's_sign": {"agree": 4, "disagree": 0}, "on_each_pair's_order": {"agree": 5, "disagree": 0, "too_close_to_tell": 1}, "mean_difference": -0.015, "mean_absolute_difference_as_percent_of_the_mean_size": 0.0, "mean_absolute_difference_in_changes_between_members_as_percent_of_their_mean_size": 3.3}}}, {"quantity": "shift from free MeSH's S bonded to H and C, in eV", "methods_and_checks": ["Plane-wave PAW DFT in VASP 6.6.1, as the difference of total energies with and without a core hole, corrected on a surface for the hole's periodic images. Each functional takes the same structure, which r²SCAN+rVV10 in our DFT code relaxed, mostly from a learned potential's proposal. Each element's binding energies are tied to one measured line, so the functionals' agreement on their size shows little, and it's their changes between members that test them. The runs have a frozen core, and on our test molecules r²SCAN's 2p shifts of Al, Si, P and S were on average 6 to 7% larger than all-electron PySCF's, by up to 0.6 eV, and some metals' were off by as large a share or more. A small shift whose initial- and final-state parts nearly cancel can be off by a larger one. A member with unlike atoms of an element gives the sort that its note names. Unless the quantity names an element, that atom can be of another element from one member to the next, as the one that binds comes first. Outside metals each face has its own zero, its vacuum level, so a change of binding energy between faces includes that of their potentials, and spectra wouldn't show it as it stands. Members can differ in their site and coverage, and their own records have the known errors."], "members": [{"member": "bare α-Al₂O₃(0001)", "note": "2p3/2 of S in MeSH, bonded to H and C, and to Al of the surface; counted from free MeSH's S bonded to H and C; its sort is unchecked against measurements", "r²SCAN": 0.7, "HSE06": 0.73, "PBEsol": 0.62}, {"member": "bare anatase TiO₂(101)", "note": "2p3/2 of S in MeSH, bonded to H and C, and to Ti of the surface; counted from free MeSH's S bonded to H and C; its sort is unchecked against measurements", "r²SCAN": -0.21, "HSE06": -0.14, "PBEsol": -0.3}, {"member": "bare monoclinic ZrO₂(-111)", "note": "2p3/2 of S in MeSH, bonded to H and C, and to Zr of the surface; counted from free MeSH's S bonded to H and C; its sort is unchecked against measurements", "r²SCAN": -0.91, "HSE06": -0.85, "PBEsol": -0.95}, {"member": "bare monoclinic HfO₂(-111)", "note": "2p3/2 of S in MeSH, bonded to H and C, and to Hf of the surface; counted from free MeSH's S bonded to H and C; its sort is unchecked against measurements", "r²SCAN": -0.79, "HSE06": -0.75, "PBEsol": -0.85}], "agreement": {"margin": 0.1, "all methods": {"on_each_member's_sign": {"agree": 4, "disagree": 0}, "on_each_pair's_order": {"agree": 5, "disagree": 0, "too_close_to_tell": 1}}, "HSE06 against r²SCAN": {"on_each_member's_sign": {"agree": 4, "disagree": 0}, "on_each_pair's_order": {"agree": 5, "disagree": 0, "too_close_to_tell": 1}, "mean_difference": 0.05, "mean_absolute_difference_as_percent_of_the_mean_size": 7.7, "mean_absolute_difference_in_changes_between_members_as_percent_of_their_mean_size": 2.6}, "PBEsol against r²SCAN": {"on_each_member's_sign": {"agree": 4, "disagree": 0}, "on_each_pair's_order": {"agree": 5, "disagree": 0, "too_close_to_tell": 1}, "mean_difference": -0.0675, "mean_absolute_difference_as_percent_of_the_mean_size": 10.3, "mean_absolute_difference_in_changes_between_members_as_percent_of_their_mean_size": 3.1}}}, {"quantity": "C 1s binding energy from the clean face's vacuum level, in eV", "methods_and_checks": ["Plane-wave PAW DFT in VASP 6.6.1, as the difference of total energies with and without a core hole, corrected on a surface for the hole's periodic images. Each functional takes the same structure, which r²SCAN+rVV10 in our DFT code relaxed, mostly from a learned potential's proposal. Each element's binding energies are tied to one measured line, so the functionals' agreement on their size shows little, and it's their changes between members that test them. The runs have a frozen core, and on our test molecules r²SCAN's 2p shifts of Al, Si, P and S were on average 6 to 7% larger than all-electron PySCF's, by up to 0.6 eV, and some metals' were off by as large a share or more. A small shift whose initial- and final-state parts nearly cancel can be off by a larger one. A member with unlike atoms of an element gives the sort that its note names. Unless the quantity names an element, that atom can be of another element from one member to the next, as the one that binds comes first. Outside metals each face has its own zero, its vacuum level, so a change of binding energy between faces includes that of their potentials, and spectra wouldn't show it as it stands. Members can differ in their site and coverage, and their own records have the known errors."], "members": [{"member": "bare α-Al₂O₃(0001)", "note": "1s of C in MeSH, bonded to 3 H and S; its sort is unchecked against measurements", "r²SCAN": 291.37, "HSE06": 291.4, "PBEsol": 291.3}, {"member": "bare anatase TiO₂(101)", "note": "1s of C in MeSH, bonded to 3 H and S; its sort is unchecked against measurements", "r²SCAN": 291.09, "HSE06": 291.15, "PBEsol": 291.01}, {"member": "bare monoclinic ZrO₂(-111)", "note": "1s of C in MeSH, bonded to 3 H and S; its sort is unchecked against measurements", "r²SCAN": 290.88, "HSE06": 290.92, "PBEsol": 290.8}, {"member": "bare monoclinic HfO₂(-111)", "note": "1s of C in MeSH, bonded to 3 H and S; its sort is unchecked against measurements", "r²SCAN": 290.96, "HSE06": 291.0, "PBEsol": 290.87}], "agreement": {"margin": 0.1, "all methods": {"on_each_member's_sign": {"agree": 4, "disagree": 0}, "on_each_pair's_order": {"agree": 5, "disagree": 0, "too_close_to_tell": 1}}, "HSE06 against r²SCAN": {"on_each_member's_sign": {"agree": 4, "disagree": 0}, "on_each_pair's_order": {"agree": 5, "disagree": 0, "too_close_to_tell": 1}, "mean_difference": 0.0425, "mean_absolute_difference_as_percent_of_the_mean_size": 0.0, "mean_absolute_difference_in_changes_between_members_as_percent_of_their_mean_size": 5.6}, "PBEsol against r²SCAN": {"on_each_member's_sign": {"agree": 4, "disagree": 0}, "on_each_pair's_order": {"agree": 5, "disagree": 0, "too_close_to_tell": 1}, "mean_difference": -0.08, "mean_absolute_difference_as_percent_of_the_mean_size": 0.0, "mean_absolute_difference_in_changes_between_members_as_percent_of_their_mean_size": 3.7}}}, {"quantity": "shift from free MeSH's C bonded to 3 H and S, in eV", "methods_and_checks": ["Plane-wave PAW DFT in VASP 6.6.1, as the difference of total energies with and without a core hole, corrected on a surface for the hole's periodic images. Each functional takes the same structure, which r²SCAN+rVV10 in our DFT code relaxed, mostly from a learned potential's proposal. Each element's binding energies are tied to one measured line, so the functionals' agreement on their size shows little, and it's their changes between members that test them. The runs have a frozen core, and on our test molecules r²SCAN's 2p shifts of Al, Si, P and S were on average 6 to 7% larger than all-electron PySCF's, by up to 0.6 eV, and some metals' were off by as large a share or more. A small shift whose initial- and final-state parts nearly cancel can be off by a larger one. A member with unlike atoms of an element gives the sort that its note names. Unless the quantity names an element, that atom can be of another element from one member to the next, as the one that binds comes first. Outside metals each face has its own zero, its vacuum level, so a change of binding energy between faces includes that of their potentials, and spectra wouldn't show it as it stands. Members can differ in their site and coverage, and their own records have the known errors."], "members": [{"member": "bare α-Al₂O₃(0001)", "note": "1s of C in MeSH, bonded to 3 H and S; counted from free MeSH's C bonded to 3 H and S; its sort is unchecked against measurements", "r²SCAN": -0.24, "HSE06": -0.19, "PBEsol": -0.31}, {"member": "bare anatase TiO₂(101)", "note": "1s of C in MeSH, bonded to 3 H and S; counted from free MeSH's C bonded to 3 H and S; its sort is unchecked against measurements", "r²SCAN": -0.51, "HSE06": -0.45, "PBEsol": -0.6}, {"member": "bare monoclinic ZrO₂(-111)", "note": "1s of C in MeSH, bonded to 3 H and S; counted from free MeSH's C bonded to 3 H and S; its sort is unchecked against measurements", "r²SCAN": -0.73, "HSE06": -0.67, "PBEsol": -0.8}, {"member": "bare monoclinic HfO₂(-111)", "note": "1s of C in MeSH, bonded to 3 H and S; counted from free MeSH's C bonded to 3 H and S; its sort is unchecked against measurements", "r²SCAN": -0.65, "HSE06": -0.6, "PBEsol": -0.73}], "agreement": {"margin": 0.1, "all methods": {"on_each_member's_sign": {"agree": 4, "disagree": 0}, "on_each_pair's_order": {"agree": 5, "disagree": 0, "too_close_to_tell": 1}}, "HSE06 against r²SCAN": {"on_each_member's_sign": {"agree": 4, "disagree": 0}, "on_each_pair's_order": {"agree": 5, "disagree": 0, "too_close_to_tell": 1}, "mean_difference": 0.055, "mean_absolute_difference_as_percent_of_the_mean_size": 10.3, "mean_absolute_difference_in_changes_between_members_as_percent_of_their_mean_size": 2.5}, "PBEsol against r²SCAN": {"on_each_member's_sign": {"agree": 4, "disagree": 0}, "on_each_pair's_order": {"agree": 5, "disagree": 0, "too_close_to_tell": 1}, "mean_difference": -0.0775, "mean_absolute_difference_as_percent_of_the_mean_size": 14.6, "mean_absolute_difference_in_changes_between_members_as_percent_of_their_mean_size": 4.3}}}, {"quantity": "shift from the substrate's own line, of a surface atom that the species has changed, in eV", "methods_and_checks": ["Plane-wave PAW DFT in VASP 6.6.1, as the difference of total energies with and without a core hole, corrected on a surface for the hole's periodic images. Each functional takes the same structure, which r²SCAN+rVV10 in our DFT code relaxed, mostly from a learned potential's proposal. Each element's binding energies are tied to one measured line, so the functionals' agreement on their size shows little, and it's their changes between members that test them. The runs have a frozen core, and on our test molecules r²SCAN's 2p shifts of Al, Si, P and S were on average 6 to 7% larger than all-electron PySCF's, by up to 0.6 eV, and some metals' were off by as large a share or more. A small shift whose initial- and final-state parts nearly cancel can be off by a larger one. A member with unlike atoms of an element gives the sort that its note names. Unless the quantity names an element, that atom can be of another element from one member to the next, as the one that binds comes first. Outside metals each face has its own zero, its vacuum level, so a change of binding energy between faces includes that of their potentials, and spectra wouldn't show it as it stands. Members can differ in their site and coverage, and their own records have the known errors."], "members": [{"member": "bare α-Al₂O₃(0001)", "note": "2p3/2 of surface Al bonded to 3 O, and to S of the species; its sort is unchecked against measurements", "r²SCAN": -0.28, "HSE06": -0.21, "PBEsol": -0.17}, {"member": "bare anatase TiO₂(101)", "note": "2p3/2 of surface Ti bonded to 5 O, and to S of the species; its sort is unchecked against measurements", "r²SCAN": -0.12, "HSE06": -0.17, "PBEsol": -0.1}, {"member": "bare monoclinic ZrO₂(-111)", "note": "3d5/2 of surface Zr bonded to 6 O, and to S of the species; its sort is unchecked against measurements", "r²SCAN": 0.08, "HSE06": 0.09, "PBEsol": 0.06}, {"member": "bare monoclinic HfO₂(-111)", "note": "4f7/2 of surface Hf bonded to 6 O, and to S of the species; its sort is unchecked against measurements", "r²SCAN": 0.15, "HSE06": 0.18, "PBEsol": 0.14}], "agreement": {"margin": 0.1, "all methods": {"on_each_member's_sign": {"agree": 2, "disagree": 0, "too_close_to_tell": 2}, "on_each_pair's_order": {"agree": 4, "disagree": 0, "too_close_to_tell": 2}}, "HSE06 against r²SCAN": {"on_each_member's_sign": {"agree": 3, "disagree": 0, "too_close_to_tell": 1}, "on_each_pair's_order": {"agree": 4, "disagree": 0, "too_close_to_tell": 2}, "mean_difference": 0.015, "mean_absolute_difference_as_percent_of_the_mean_size": 25.4, "mean_absolute_difference_in_changes_between_members_as_percent_of_their_mean_size": 25.5}, "PBEsol against r²SCAN": {"on_each_member's_sign": {"agree": 2, "disagree": 0, "too_close_to_tell": 2}, "on_each_pair's_order": {"agree": 4, "disagree": 0, "too_close_to_tell": 2}, "mean_difference": 0.025, "mean_absolute_difference_as_percent_of_the_mean_size": 25.4, "mean_absolute_difference_in_changes_between_members_as_percent_of_their_mean_size": 28.2}}}]}